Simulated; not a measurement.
{"formula": "ZrPdSi", "space_group": "Pnma", "property": "Seebeck coefficient against doping and temperature", "of": {"carriers": "holes"}, "method": {"name": "Boltzmann equation at a constant relaxation time, on HSE06's bands with spin–orbit coupling, as our own script fitted them to its levels and r²SCAN's", "program": "The DFT code and BoltzTraP2 26.3.1", "known_error": "In our tests on five undoped semimetals at 300 K, it had the wrong sign in two, and missed the measured coefficients by 8 to 79 μV/K, while it gave another, Fe₂VAl, a false gap of about 1 eV. In later tests with the DFT code on ScAs and WSi₂, whose bands overlap by over 1 eV, it had the right signs, and missed their small coefficients by up to 7 μV/K. Our only test on a doped crystal whose bands overlap by over 0.1 eV in r²SCAN was Cu₃SbSe₄, which is really a semiconductor, and there it missed measured coefficients by up to 370 μV/K."}, "notes": ["BoltzTraP2 interpolated the bands from 708 k-points that symmetry leaves distinct, and misses further points near the edges by about 5 meV.", "Each mass is that of one parabolic band with as many holes and the same conductivity or Seebeck coefficient. Those are of the holes alone, and count the undoped crystal's own among them.", "The values without an axis are for grains of all orientations side by side.", "While one sign of carrier conducts, the coefficient depends on how the relaxation time changes with energy, and not on its length. The second set of values has scattering in proportion to the density of states, which in doped crystals missed measurements by more, nearly always falling short, and sometimes had the wrong sign. Among undoped semimetals it had the measured sign in CoSi, NbP, NbAs, TaAs and ScAs, but on r²SCAN's bands not in Fe₂VAl.", "Doping only moves the Fermi level in the static crystal's bands, which is crude at 10²¹ per cm³. Phonon drag and polarons are left out, and whether the crystal can be so doped or so heated isn't calculated."], "caution": "Some of these results are doubtful; see the notes after them.", "structure": {"cell": {"a": 6.637, "b": 3.898, "c": 7.614}, "sites": [["Zr", "4c", 0.026, 0.25, 0.1807], ["Pd", "4c", 0.1427, 0.25, 0.5616], ["Si", "4c", 0.2612, 0.25, 0.8774]], "relaxed_in": "r²SCAN", "starting_structure": "a calculated one from the Materials Project"}, "values": {"net_doping_per_cm3": [1e+18, 1e+19, 1e+20, 1e+21], "seebeck_coefficient_microvolt_per_K": {"300 K": [-9, -7, 8, 45], "600 K": [-9, -7, 8, 64], "900 K": [-12, -10, 1, 65]}, "seebeck_coefficient_with_scattering_by_density_of_states_microvolt_per_K": {"300 K": [-18, -18, -17, -22], "600 K": [-32, -32, -34, -37], "900 K": [-33, -33, -36, -44]}, "seebeck_coefficient_by_axis_microvolt_per_K": {"a": {"300 K": [19, 20, 30, 41], "600 K": [38, 39, 49, 63], "900 K": [37, 38, 48, 74]}, "b": {"300 K": [-18, -17, -9, 49], "600 K": [-28, -27, -17, 60], "900 K": [-28, -27, -19, 57]}, "c": {"300 K": [-23, -20, 14, 47], "600 K": [-23, -21, 4, 69], "900 K": [-29, -28, -13, 64]}}, "conductivity_over_relaxation_time_1e18_per_ohm_m_s": {"300 K": [23, 23, 23, 46], "600 K": [28, 28, 28, 44], "900 K": [34, 34, 34, 44]}, "conductivity_over_relaxation_time_by_axis_1e18_per_ohm_m_s": {"a": {"300 K": [20, 20, 23, 51], "600 K": [23, 23, 25, 47], "900 K": [26, 27, 28, 44]}, "b": {"300 K": [35, 34, 33, 44], "600 K": [39, 39, 38, 46], "900 K": [46, 46, 45, 50]}, "c": {"300 K": [16, 15, 15, 43], "600 K": [22, 22, 21, 39], "900 K": [29, 29, 28, 37]}}, "undoped_seebeck_coefficient_microvolt_per_K": {"300 K": -9, "600 K": -9, "900 K": -12}, "undoped_seebeck_coefficient_with_scattering_by_density_of_states_microvolt_per_K": {"300 K": -18, "600 K": -32, "900 K": -33}, "undoped_seebeck_coefficient_by_axis_microvolt_per_K": {"a": {"300 K": 19, "600 K": 38, "900 K": 37}, "b": {"300 K": -18, "600 K": -28, "900 K": -28}, "c": {"300 K": -24, "600 K": -23, "900 K": -30}}, "undoped_conductivity_over_relaxation_time_1e18_per_ohm_m_s": {"300 K": 23, "600 K": 28, "900 K": 34}, "undoped_conductivity_over_relaxation_time_by_axis_1e18_per_ohm_m_s": {"a": {"300 K": 20, "600 K": 23, "900 K": 26}, "b": {"300 K": 35, "600 K": 39, "900 K": 46}, "c": {"300 K": 16, "600 K": 22, "900 K": 29}}, "undoped_carriers_of_each_sign_per_cm3": {"300 K": 1.2e+20, "600 K": 1.7e+20, "900 K": 2.6e+20}, "fermi_level_below_the_valence_band_top_eV": {"300 K": [0.18, 0.18, 0.21, 0.36], "600 K": [0.17, 0.17, 0.2, 0.34], "900 K": [0.16, 0.16, 0.18, 0.32]}, "conductivity_mass_in_electron_masses": {"300 K": [0.36, 0.36, 0.39, 0.63], "600 K": [0.43, 0.43, 0.46, 0.7], "900 K": [0.56, 0.57, 0.59, 0.8]}, "seebeck_mass_in_electron_masses": {"300 K": [0.57, 0.59, 0.75, 1.7], "600 K": [0.79, 0.8, 0.9, 1.5], "900 K": [1.0, 1.0, 1.1, 1.4]}, "highest_power_factor_over_relaxation_time_1e10_W_per_m_K2_s": {"300 K": 9.4, "600 K": 18, "900 K": 18}, "doping_at_that_power_factor_per_cm3": {"300 K": 1e+21, "600 K": 1e+21, "900 K": 1e+21}, "seebeck_coefficient_at_that_power_factor_microvolt_per_K": {"300 K": 45, "600 K": 64, "900 K": 65}, "overlap_of_these_bands_eV": 0.35}, "ground_state": {"method": "r²SCAN", "program": "dft", "energy_above_hull_meV_per_atom": 0, "magnetic_order": "none"}, "notes_on_the_results": {"notes": ["The bands are r²SCAN's, corrected by a fit to HSE06's own levels at 42 k-points. Near the edges the fit misses a point that is left out of it by about 8 meV, on average.", "The bands have an overlap of 0.35 eV, against an overlap of 0.33 eV in r²SCAN with spin–orbit coupling. A narrow gap or an overlap can change much with the method, and these results with it.", "Within 0.3 eV of their top, the valence bands have maxima at a point near k = (0.43, 0, 0.02) (2 valleys) and at a point near k = (0.02, 0, 0.38) (2 valleys, 0.19 eV lower). Here k is in the reciprocal axes of the conventional cell. Valleys with a barrier of under 15 meV between them count as one.", "If the real crystal has a gap, even HSE06 may leave it too narrow or closed, since the structure was relaxed without one, which can move the bonds that set it.", "The undoped crystal's own electrons and holes change the coefficient by 10 μV/K or more up to 10²⁰ per cm³ at 300 K, up to 10²¹ at 600 K and up to 10²¹ at 900 K, and the second set's often at heavier doping and lower temperature too. Those values, of which some even have their sign reversed, hang on the overlap, and on giving electrons and holes the same relaxation time.", "The undoped values hang on the overlap, and the coefficient above all on the assumption that electrons and holes have the same relaxation time.", "The highest power factor is sought among the dopings of 10¹⁷ to 10²¹ per cm³ that give the coefficient the carriers' own sign, and leave the Fermi level within 0.5 eV of the overlap. At 300, 600 and 900 K it is still rising at one of those limits. At 300, 600 and 900 K its coefficient is under 100 μV/K in size, so the carriers' own conduction of heat would leave a poor thermoelectric."]}, "run_times": {"this_property": ["r²SCAN+SOC single point with band energies, 13 runs (12 atoms, 270 k-points): from 25 s (bands at 19 k-points) to 47 s (bands at 86 k-points) on 16 vCPUs (AMD EPYC), summing to 8.1 min.", "Gaussian-process model of a hybrid's correction to the bands, 3 runs: 2 to 3 s each on 4 vCPUs (Intel Xeon), summing to 8 s.", "HSE06+SOC single point with band energies, 4 runs (12 atoms, 45 k-points, light settings): from 2.4 min to 3.0 min (both of those: bands at 6 k-points) on 16 vCPUs (AMD EPYC), summing to 11 min.", "BoltzTraP2, band interpolation and Boltzmann transport (12 atoms, 11 bands, 708 irreducible k-points): 24 s on 4 vCPUs (Intel Xeon).", "BoltzTraP2, band interpolation and search for valleys (12 atoms, 11 bands, 708 irreducible k-points): 22 s on 4 vCPUs (Intel Xeon).", "Together these used 5.1 vCPU-hours."]}}